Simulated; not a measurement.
{"formula": "AgBiCr2O8", "space_group": "I-4", "property": "relaxed structure and formation energy", "method": {"name": "r²SCAN", "program": "dft", "known_error": "On oxides and halides in our tests, it missed measured formation enthalpies by 0.07 eV per atom and volumes by 1% on average. Its competing phases and elements may have used any of our builds. Put on one zero, their energies agreed within 0.13 meV per atom in nine of ten, but about one magnetic run in fifty ended in another state."}, "notes": ["A learned potential took the relaxation's first steps, and DFT finished it. No distortion of lower symmetry was looked for, except any that an order of spins or orbitals brings, so the crystal may be unstable against one.", "The values with spin–orbit coupling rest on a further run, with no atom moved. All the others leave it out. In our tests on four compounds of Pb, formation energies lay 0.12 eV per atom below measured enthalpies on average without the coupling, and 0.03 below with it.", "The hull is built from a list of measured and predicted phases of these elements, in the same method. Most of those were relaxed by a learned potential and then loosely by DFT, which in a few left the potential's cell as it was.", "In our tests the cohesive energies of 22 transition metals missed by 0.4 eV per atom on average, and a compound carries its elements' errors in proportion.", "Without spin–orbit coupling, which lowers free atoms of Tl, Pb, Bi and Po, the cohesive energy is too high.", "A label such as Cr1 counts that element's sites, in the structure's order.", "Our list of phases has no other structure of this formula, so none was compared.", "The gap in r²SCAN is typically 20 to 30% too narrow, by our tests.", "With spin–orbit coupling a gap in r²SCAN is usually too narrow, so it needn't be nearer the real one than the gap without."], "values": {"formation_energy_eV_per_atom": -1.536, "energy_above_hull_meV_per_atom": 0, "cohesive_energy_eV_per_atom": 4.44, "band_gap_eV": 1.56, "gap_is_direct": true, "least_direct_gap_eV": 1.56, "density_g_per_cm3": 6.1, "volume_Å3_per_atom": 12.45, "magnetic_order": "none", "formation_energy_with_spin_orbit_eV_per_atom": -1.489, "band_gap_with_spin_orbit_eV": 1.35, "least_direct_gap_with_spin_orbit_eV": 1.37, "dimensions_of_bonding": 3, "is_polar": false, "nearest_neighbours_Å": {"Cr–O": 1.65, "Bi–O": 2.45, "Ag–O": 2.49}, "neighbours": {"Ag": "8 O (4 at 2.49 and 4 at 2.50 Å) [AgO₈ triangular dodecahedron]", "Bi": "8 O (4 at 2.45 and 4 at 2.46 Å) [BiO₈ triangular dodecahedron]", "Cr1": "4 O at 1.65 Å [CrO₄ tetrahedron]", "Cr2": "4 O at 1.65 Å [CrO₄ tetrahedron, angles 107 to 115°]", "O1": "1 Cr at 1.65 Å, 1 Bi at 2.46 Å and 1 Ag at 2.50 Å", "O2": "1 Cr at 1.65 Å, 1 Bi at 2.45 Å and 1 Ag at 2.49 Å"}, "shortest_distances_of_other_pairs_Å": {"Ag–Cr": 3.58, "Bi–Cr": 3.58, "Ag–Bi": 3.86, "Cr–Cr": 3.86}, "lowest_mixture_of_other_formulas": [{"formula": "Bi2Cr4O15", "space_group": "P-1", "share_of_atoms": 0.613, "formation_energy_eV_per_atom": -1.683}, {"formula": "Ag2CrO4", "space_group": "Pnma", "share_of_atoms": 0.292, "formation_energy_eV_per_atom": -1.17, "structure_is_from": "the Materials Project"}, {"formula": "Bi6Cr2O15", "space_group": "Ccc2", "share_of_atoms": 0.096, "formation_energy_eV_per_atom": -1.559, "structure_is_from": "the Materials Project"}], "energy_above_that_mixture_meV_per_atom": -14}, "measured": ["Measured at an unlisted temperature: a = 5.106 Å and c = 11.909 Å (Riou and Roult, Acta Crystallographica B, 1979; COD 2105338). The relaxed volume is 3.8% smaller. In the measured cell, the relaxed fractional coordinates put every atom within 0.05 Å of its measured place.", "Measured: volume 12.94 Å³/atom (diffraction)."], "structure": {"cell": {"a": 5.069, "c": 11.626}, "sites": [["Ag", "2a", 0, 0, 0], ["Bi", "2c", 0, 0.5, 0.25], ["Cr", "2b", 0, 0, 0.5], ["Cr", "2d", 0, 0.5, 0.75], ["O", "8g", 0.1232, 0.2398, 0.4201], ["O", "8g", 0.1295, 0.7435, 0.8259]], "relaxed_in": "r²SCAN", "before_relaxation": {"source": "a measured one from the Crystallography Open Database", "space_group": "I-4", "cell": {"a": 5.106, "c": 11.909}, "sites": [["Ag", "2a", 0, 0, 0], ["Bi", "2c", 0, 0.5, 0.25], ["Cr", "2b", 0, 0, 0.5], ["Cr", "2d", 0, 0.5, 0.75], ["O", "8g", 0.1194, 0.2329, 0.4192], ["O", "8g", 0.1261, 0.7495, 0.8253]]}}, "notes_on_the_results": {"notes": ["Through its 8 O, Ag shares edges with 4 Bi, and corners with 8 Cr. Through its 8 O, Bi shares edges with 4 Ag, and corners with 8 Cr. Through its 4 O, each Cr shares corners with 4 Ag and 4 Bi.", "The formation energy is relative to fcc Ag, rhombohedral Bi, antiferromagnetic bcc Cr and O₂ molecules.", "The relaxed crystal is itself among the listed phases, one from the Materials Project, and the Materials Project or the COD lists a sample in its space group.", "No moments survive from a start with parallel spins.", "The band gap is direct, at a point near k = (0.06, 0.44, 0.06). The valence bands are as high at a point near k = (0.13, 0.38, 0), to within 0.01 eV. Here k is in the reciprocal axes of the conventional cell."]}, "run_times": {"relaxation_and_ground_state": ["r²SCAN single point, 3 runs (12 atoms): from 4 s (36 k-points) to 10 s (256 k-points) on 4 vCPUs (AMD EPYC), summing to 22 s.", "r²SCAN relaxation (12 atoms, 75 k-points, 5 steps): 9 s on 4 vCPUs (AMD EPYC).", "r²SCAN single point with band energies, 3 runs (12 atoms, 75 k-points): from 7 s (bands at 30 k-points) to 12 s (bands at 81 k-points) on 4 vCPUs (AMD EPYC), summing to 28 s.", "r²SCAN+SOC single point with band energies, 2 runs (12 atoms, 36 k-points): 10 s (bands at 13 k-points) and 12 s (with a search for the band edges over many further k-points) on 16 vCPUs.", "Together these used 9.8 vCPU-minutes."]}}